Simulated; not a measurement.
{"formula": "Na3MoO4Cl", "space_group": "P4/nmm", "property": "relaxed structure and ground state", "method": {"name": "PBE", "program": "dft", "in_general": "The crystal is relaxed with density functional theory in a plane-wave PAW code, using PBE, a GGA functional, with spin. DFT starts from a learned potential's guess (PET-MAD or PET-OMat) where that lies near the starting structure, and from the starting structure too where the guess goes far. A few collinear magnetic orders are tried wherever a moment survives, and the relaxation keeps the starting symmetry unless such an order lowers it. All this is at 0 K, for perfectly ordered crystals, without zero-point energy, spin–orbit coupling, a Hubbard U or long-range dispersion forces."}, "values": {"volume_Å3_per_atom": 17.29, "density_g_per_cm3": 2.82, "formation_energy_eV_per_atom": -2.042, "band_gap_eV": 4.31, "least_direct_gap_eV": 4.33, "magnetic_order": "none"}, "structure": {"origin_choice": 2, "cell": {"a": 7.591, "c": 5.401}, "sites": [["Na", "2c", 0.25, 0.25, 0.365], ["Na", "4d", 0, 0, 0], ["Mo", "2b", 0.75, 0.25, 0.5], ["O", "8i", 0.25, 0.5619, 0.3024], ["Cl", "2c", 0.25, 0.25, 0.8497]], "relaxed_in": "PBE", "starting_structure": "a measured one from the Crystallography Open Database", "before_relaxation": {"space_group": "P4/nmm", "origin_choice": 2, "cell": {"a": 7.494, "c": 5.341}, "sites": [["Na", "2c", 0.25, 0.25, 0.3642], ["Na", "4d", 0, 0, 0], ["Mo", "2b", 0.75, 0.25, 0.5], ["O", "8i", 0.25, 0.5616, 0.3025], ["Cl", "2c", 0.25, 0.25, 0.8478]]}}, "measured": ["Measured at an unlisted temperature: a = 7.494 Å and c = 5.341 Å (Han et al., Journal of Solid State Chemistry, 2016; COD 1561543). The relaxed volume is 3.8% larger. In the measured cell, the relaxed fractional coordinates put every atom within 0.01 Å of its measured place."], "notes_on_the_results": {"notes": ["Relaxed Na₃MoO₄Cl: space group P4/nmm, 18 atoms in the primitive cell, 17.29 Å³ per atom, 2.82 g/cm³", "Neighbours: Na1 has 4 O at 2.39 Å and 2 Cl at 2.62 and 2.78 Å [NaO₄Cl₂ octahedron, angles 82 to 98°]. Na2 has 4 O at 2.55 Å and 2 Cl at 2.80 Å [NaO₄Cl₂ octahedron, angles 79 to 101°]. Mo has 4 O at 1.78 Å [MoO₄ tetrahedron]. O has 1 Mo at 1.78 Å and 3 Na (1 at 2.39 and 2 at 2.55 Å). Cl has 6 Na (1 at 2.62, 1 at 2.78 and 4 at 2.80 Å). The shortest Na–Na distance is 3.33 Å and Na–Mo 3.81 Å.", "Formation energy: −2.042 eV per atom, from bcc Na (space group Im-3m), bcc Mo (space group Im-3m), O₂ molecules and Cl₂ molecules.", "Magnetism: no moments survive from a start with parallel spins.", "Band gap (PBE): 4.31 eV, indirect, from A to Γ. The least direct gap is 4.33 eV, at Γ."]}, "run_times": {"this_calculation": ["PBE single point, 2 runs (18 atoms): 8 s (45 k-points, spin-polarised) and 8 s (175 k-points) on 4 vCPUs (AMD EPYC).", "PBE relaxation (18 atoms, 45 k-points, 6 steps): 9 s on 4 vCPUs (AMD EPYC).", "PBE single point with band energies, 2 runs (18 atoms, 45 k-points): 7 s (bands at 23 k-points) and 9 s (bands at 39 k-points) on 4 vCPUs (AMD EPYC).", "Together these used 2.7 vCPU-minutes."]}}